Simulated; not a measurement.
{"film": "amorphous InGaZnO₄ (cooled at 270 K/ps)", "defect": "an oxygen vacancy", "method": "Plane-wave PAW DFT in VASP 6.6.1, with the potentials In_d, Ga_d_GW, Zn, O and H, at 450 eV, in a periodic amorphous cell of about 72 metal atoms, made self-consistent at the one k-point (¼, ¼, ¼). Each run begins with a rough one in PBEsol, which in a charged cell gives a BRMIX warning, as it starts from neutral atoms. Every run is a single point at a structure that r²SCAN relaxed in our DFT code, in a cell that a learned potential had quenched. A defect's structure is a minimum from a search about one site. It needn't be the lowest there, nor its charge the stable one. The cell has one defect for about 100 O, and a uniform background cancels any charge. Its O are matched to the perfect film's by the least movement, which also names any vacant site, and a distance from the defect is from the nearest of that site and its H. r²SCAN and LAK are meta-GGAs, and HSE06 is a screened hybrid. A hyperfine coupling, as ESR or ENDOR sees it, is between the cell's one unpaired electron and a nucleus, with the atoms at rest, scalar relativity and no spin–orbit coupling. It has an isotropic (Fermi contact) part and a dipolar one, and its principal values include both. The core's polarisation is included for O, and left out for the metals. The nuclear g-factors are 5.586 for ¹H, −0.758 for ¹⁷O, 1.231 for ¹¹⁵In, 1.344 for ⁶⁹Ga and 0.350 for ⁶⁷Zn, from PySCF's table. An atom's spin is that within its own sphere, so the atoms' spins add up to less than one, and H's small sphere holds only about 37% of a neutral H atom's. The spread is the share of the atoms over which the spin lies, by the participation ratio of their spins' sizes. The pattern's standard deviation is that in field of all the ESR lines together, resolved splittings included, from the couplings of all the cell's In, Ga and H, taken as those isotopes, over all directions, at a g of 2 and in a much greater field. It isn't one line's width, and where one nucleus gives most of it, ESR may see separate lines. In, Ga and Zn count as bonded to O within 2.65, 2.35 and 2.5 Å, and to H within 2.45, 2.2 and 2.25, and H to O within 1.3.", "film's_making": "The film is modelled by 8 cubic, periodic and stoichiometric cells of 168 atoms, with no surface and no hydrogen of their own. A learned potential cooled each from a melt, at 270 K/ps from 1,900 to 700 K, at no pressure. r²SCAN relaxed the cells to zero pressure, though a cube keeps a shear stress of about 1 GPa, and aged them: it put a vacancy (neutral, and +2) or a proton at each O, or a hydride beside each metal atom, relaxed, undid that and relaxed again, and kept any form that was over 0.04 eV lower with no O–O or metal–metal bond. A wider search can still find lower ones. A sputtered or ALD film isn't made so, and its structure may differ.", "known_errors": "Such a form is almost never the stable one, and many sites have none. Of about 2,100, 99% lay over the mean of the two neighbouring charges in HSE06, and a neutral H atom by 1.7 to 3.2 eV. In eight small radicals in r²SCAN, each element's largest principal values were on average within 3% of those of PySCF with all electrons. In another, whose spin lies in a p orbital of O, r²SCAN's isotropic part there was 50% too large, and HSE06's 4%. At a Zn with spin in its d shell, the core's term that is left out can exceed the isotropic coupling. In six defects' cells in r²SCAN, four k-points moved the largest isotropic coupling by at most 3%, though in three the gap closed, so a larger cell, which wasn't tried, might not hold the electron so. LAK's and HSE06's values are at r²SCAN's structure, and would differ at their own. No second code has repeated a film.", "lab_check": "Against the largest principal values at ten nuclei, of interstitial Zn in ZnSe, H in CaF₂, muonium in MgO and the radicals ZnH, GaO and InO, HSE06's median miss was 5%, with eight within 30%, which passes our bars of 15% and three quarters. r²SCAN's was 5%, and LAK's 6%. But the only Ga and In among them, in GaO and InO, were 46 and 68% too small in HSE06, 30 and 44% in r²SCAN, and 10 and 12% in LAK. We found no measured coupling of a vacancy, or in a film.", "series": "Hyperfine couplings: oxygen vacancies in amorphous InGaZnO₄ (cooled at 270 K/ps)", "cell": {"name": "cell 2, site 133", "atoms_with_no_defect": "In24 Ga24 Zn24 O96", "side_Å": 13.05, "film's_density_g/cm³": 5.75}, "charge": "+1", "metals_about_the_vacant_site_in_the_perfect_film": "InGaZn2", "atoms_within_4_Å_of_the_defect_or_described_below,_by_their_numbers_in_this_cell,_xyz_in_Å": "the vacant site: 0.00 0.00 0.00; Ga 46: -1.00 -0.90 -1.03; In 1: 0.71 1.94 -1.26; Zn 51: -0.85 1.17 1.97; O 114: 0.01 2.38 0.72; O 127: -0.49 -2.61 -0.38; O 85: -2.63 -0.15 -1.05; Zn 56: 1.45 -2.50 0.21; O 118: -0.42 -1.55 -2.72; O 142: 2.57 -1.58 -0.94; O 81: 0.64 0.63 3.09; O 98: 2.35 0.96 -2.06; O 140: -0.75 1.78 -2.78; Zn 57: 3.40 0.10 -0.39; In 15: 1.79 -1.03 -2.79; O 165: 1.69 -2.25 2.15; O 77: -2.65 0.83 2.22; Zn 61: 0.42 -1.35 3.33; In 23: 1.85 2.34 2.19; O 73: 3.31 1.63 0.81; In 22: -3.82 0.90 0.40; O 156: -2.82 2.63 -0.82; In 9: -1.94 -1.89 -4.30; In 2: -1.83 -4.32 0.29", "about_this_form": ["This form is a minimum in r²SCAN, but not in HSE06. Relaxing it in HSE06 in our DFT code led to another structure, with a move of 2.3 Å and a formation energy about 1.5 eV lower, whose highest electron lies in the conduction band. All values here, HSE06's included, are at r²SCAN's structure."], "electrons": "one more than O²⁻, OH⁻, H⁻ and H₂ need", "spin's_spread": {"r²SCAN": 0.048, "LAK": 0.048, "HSE06": 0.041}, "atom_with_the_most_spin_in_its_sphere": {"r²SCAN": "Ga 46", "LAK": "Ga 46", "HSE06": "Ga 46"}, "nuclei,_which_are_any_H_and_the_atoms_with_the_most_spin_or_contact_density": [{"nucleus": "⁶⁹Ga of atom 46", "neighbours": "O at 1.79, 1.89 and 1.90 Å; nearest metal Ga at 2.98 Å", "from_the_defect_Å": 1.7, "in_the_perfect_film": "O at 1.79, 1.87, 1.89 and 1.89 Å; nearest metal Zn at 2.79 Å", "moved_from_there_Å": 0.19, "spin_in_s,_p_and_d": {"r²SCAN": "0.076 0.091 0.013", "LAK": "0.079 0.091 0.012", "HSE06": "0.079 0.094 0.015"}, "isotropic_coupling_MHz": {"r²SCAN": 1459, "LAK": 1523, "HSE06": 1501}, "principal_values_MHz": {"r²SCAN": [1394, 1401, 1580], "LAK": [1454, 1460, 1655], "HSE06": [1434, 1440, 1627]}}, {"nucleus": "¹⁷O of atom 85", "neighbours_(and_how_many_O_each_metal_has)": "Ga at 1.79 Å (3 O), Zn at 2.06 Å (4 O), In at 2.15 Å (6 O)", "from_the_defect_Å": 2.83, "in_the_perfect_film": "Ga at 1.79 Å (4 O), Zn at 2.04 Å (4 O), In at 2.16 Å (6 O)", "moved_from_there_Å": 0.26, "spin_in_s,_p_and_d": {"r²SCAN": "0.005 0.072 0.000", "LAK": "0.006 0.077 0.000", "HSE06": "0.006 0.068 0.000"}, "isotropic_coupling_MHz": {"r²SCAN": -47.0, "LAK": -50.2, "HSE06": -47.1}, "principal_values_MHz": {"r²SCAN": [-32.0, -32.9, -76.1], "LAK": [-35.4, -36.3, -78.9], "HSE06": [-32.6, -33.6, -75.2]}}, {"nucleus": "¹⁷O of atom 127", "neighbours_(and_how_many_O_each_metal_has)": "Ga at 1.89 Å (3 O), Zn at 2.03 Å (4 O), Ga at 2.10 Å (5 O), In at 2.28 Å (6 O)", "from_the_defect_Å": 2.68, "in_the_perfect_film": "Ga at 1.89 Å (4 O), Ga at 2.01 Å (5 O), Zn at 2.14 Å (4 O), In at 2.24 Å (6 O)", "moved_from_there_Å": 0.21, "spin_in_s,_p_and_d": {"r²SCAN": "0.005 0.047 0.000", "LAK": "0.005 0.051 0.000", "HSE06": "0.005 0.045 0.000"}, "isotropic_coupling_MHz": {"r²SCAN": -44.2, "LAK": -46.1, "HSE06": -44.5}, "principal_values_MHz": {"r²SCAN": [-34.6, -34.9, -63.2], "LAK": [-36.5, -36.6, -65.2], "HSE06": [-34.9, -35.3, -63.4]}}, {"nucleus": "¹¹⁵In of atom 1", "neighbours": "O at 2.07, 2.12, 2.14 and 2.16 Å; nearest metal Zn at 2.96 Å", "from_the_defect_Å": 2.42, "in_the_perfect_film": "O at 2.09, 2.15, 2.18, 2.24, 2.26 and 2.59 Å; nearest metal Zn at 2.99 Å", "moved_from_there_Å": 0.34, "spin_in_s,_p_and_d": {"r²SCAN": "0.010 0.012 0.007", "LAK": "0.008 0.011 0.007", "HSE06": "0.012 0.013 0.007"}, "isotropic_coupling_MHz": {"r²SCAN": 315, "LAK": 234, "HSE06": 317}, "principal_values_MHz": {"r²SCAN": [294, 296, 355], "LAK": [211, 213, 277], "HSE06": [293, 295, 361]}}, {"nucleus": "¹¹⁵In of atom 9", "neighbours": "O at 2.06, 2.10, 2.12, 2.14 and 2.21 Å; nearest metal Ga at 3.08 Å", "from_the_defect_Å": 5.08, "in_the_perfect_film": "O at 2.07, 2.11, 2.12, 2.14 and 2.20 Å; nearest metal Ga at 3.09 Å", "moved_from_there_Å": 0.01, "spin_in_s,_p_and_d": {"r²SCAN": "0.002 0.001 0.001", "LAK": "0.002 0.001 0.001", "HSE06": "0.002 0.001 0.001"}, "isotropic_coupling_MHz": {"r²SCAN": 66.1, "LAK": 53.0, "HSE06": 61.0}, "principal_values_MHz": {"r²SCAN": [64.6, 65.0, 68.8], "LAK": [51.4, 51.8, 55.9], "HSE06": [59.4, 59.7, 63.8]}}, {"nucleus": "¹¹⁵In of atom 2", "neighbours": "O at 2.05, 2.16, 2.20, 2.21, 2.28 and 2.30 Å; nearest metal Zn at 2.73 Å", "from_the_defect_Å": 4.7, "in_the_perfect_film": "O at 2.06, 2.15, 2.19, 2.20, 2.24 and 2.35 Å; nearest metal Zn at 2.76 Å", "moved_from_there_Å": 0.08, "spin_in_s,_p_and_d": {"r²SCAN": "0.001 0.001 0.001", "LAK": "0.001 0.001 0.001", "HSE06": "0.001 0.001 0.001"}, "isotropic_coupling_MHz": {"r²SCAN": 34.4, "LAK": 26.0, "HSE06": 30.5}, "principal_values_MHz": {"r²SCAN": [32.7, 32.8, 37.7], "LAK": [24.2, 24.3, 29.4], "HSE06": [28.7, 28.9, 34.0]}}], "ESR_pattern's_standard_deviation_mT": {"whole": {"r²SCAN": 67.5, "LAK": 66.0, "HSE06": 68.9}, "without_the_nucleus_that_adds_most": {"r²SCAN": 33.9, "LAK": 25.4, "HSE06": 33.8}}, "run_times": ["r²SCAN single point with spin, and hyperfine couplings, in VASP (167 atoms): 1,325 s on 16 vCPUs (Intel Xeon).", "LAK single point with spin, and hyperfine couplings, in VASP (167 atoms): 2,991 s on 16 vCPUs (AMD EPYC).", "HSE06 single point with spin, and hyperfine couplings, in VASP (167 atoms): 3,554 s on 32 vCPUs (Intel Xeon)."]}